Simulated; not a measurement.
{"formula": "BaRhPt2Ga4", "space_group": "R-3m", "property": "relaxed structure and formation energy", "method": {"name": "r²SCAN", "program": "our DFT code", "known_error": "On alloys and other crystals with few anions or none in our tests, it missed measured formation enthalpies by 0.05 eV per atom and volumes by 1.5% on average. Its competing phases and elements may have used any of our builds. Put on one zero, their energies agreed within 0.13 meV per atom in nine of ten, but about one magnetic run in fifty ended in another state."}, "notes": ["A learned potential took the relaxation's first steps, and DFT finished it. No distortion of lower symmetry was looked for, except any that an order of spins or orbitals brings, so the crystal may be unstable against one.", "The values with spin–orbit coupling rest on a further run, with no atom moved. All the others leave it out. In our tests on six compounds, our DFT code and VASP differed by 0.01 eV per atom on average in the coupling's effect on the formation energy.", "The hull is built from a list of measured and predicted phases of these elements, in the same method. Most of those were relaxed by a learned potential and then loosely by DFT, which in a few left the potential's cell as it was.", "In our tests the cohesive energies of 22 transition metals missed by 0.4 eV per atom on average, and a compound carries its elements' errors in proportion.", "The states at the Fermi level are averaged over about 0.1 eV.", "A label such as Ga1 counts that element's sites, in the structure's order.", "The formation energy is relative to bcc Ba, fcc Rh, fcc Pt and α-Ga.", "Our list of phases has no other structure of this formula, so none was compared."], "structure": {"cell": {"a": 4.265, "c": 29.226}, "sites": [["Ba", "3a", 0, 0, 0], ["Rh", "3b", 0, 0, 0.5], ["Pt", "6c", 0, 0, 0.2264], ["Ga", "6c", 0, 0, 0.135], ["Ga", "6c", 0, 0, 0.4105]], "relaxed_in": "r²SCAN", "before_relaxation": {"source": "a calculated one from the Alexandria database", "space_group": "R-3m", "cell": {"a": 4.309, "c": 29.311}, "sites": [["Ba", "3a", 0, 0, 0], ["Rh", "3b", 0, 0, 0.5], ["Pt", "6c", 0, 0, 0.228], ["Ga", "6c", 0, 0, 0.1347], ["Ga", "6c", 0, 0, 0.4095]]}}, "values": {"formation_energy_eV_per_atom": -0.72, "energy_above_hull_meV_per_atom": 82, "cohesive_energy_eV_per_atom": 4.49, "band_gap_eV": 0.0, "states_at_fermi_level_per_eV_per_atom": 0.55, "unenhanced_sommerfeld_coefficient_mJ_per_K2_per_mol_of_atoms": 1.31, "density_g_per_cm3": 9.84, "volume_Å3_per_atom": 19.19, "magnetic_order": "none", "formation_energy_with_spin_orbit_eV_per_atom": -0.705, "band_gap_with_spin_orbit_eV": 0.0, "states_at_fermi_level_with_spin_orbit_per_eV_per_atom": 0.56, "dimensions_of_bonding": 3, "is_polar": false, "nearest_neighbours_Å": {"Pt–Ga": 2.6, "Rh–Ga": 2.62, "Ba–Ga": 3.34}, "neighbours": {"Ba": "6 Ga at 3.34 Å [octahedron, angles 79 to 101°]", "Rh": "8 Ga (2 at 2.62 and 6 at 2.63 Å) and 6 Pt at 3.02 Å", "Pt": "7 Ga (3 at 2.60, 3 at 2.61 and 1 at 2.67 Å) and 3 Rh at 3.02 Å", "Ga1": "4 Pt (3 at 2.60 and 1 at 2.67 Å), 3 Rh at 2.63 Å and 3 Ga at 2.99 Å", "Ga2": "3 Pt at 2.61 Å, 1 Rh at 2.62 Å, 3 Ga at 2.99 Å and 3 Ba at 3.34 Å"}, "shortest_distances_of_other_pairs_Å": {"Ba–Pt": 3.98}, "lowest_mixture_of_other_formulas": [{"formula": "BaPt2Ga4", "space_group": "Pnma", "share_of_atoms": 0.438, "formation_energy_eV_per_atom": -0.76, "structure_is_by_analogy": true}, {"formula": "BaPt2Ga2", "space_group": "P2_1/c", "share_of_atoms": 0.312, "formation_energy_eV_per_atom": -0.92, "structure_is_from": "the Materials Project"}, {"formula": "RhGa", "space_group": "Pm-3m", "share_of_atoms": 0.25, "formation_energy_eV_per_atom": -0.727, "structure_is_from": "the Materials Project"}], "energy_above_that_mixture_meV_per_atom": 82}, "notes_on_the_results": {"notes": ["No lower state came from starting with parallel or opposed spins."]}, "run_times": {"relaxation_and_ground_state": ["The learned potential PET-MAD, first guess at the structure, which DFT may not use (8 atoms): 14 s on 4 vCPUs (AMD EPYC).", "Our DFT code, r²SCAN single point, 6 runs (8 atoms): from 9 s (256 k-points, light settings) to 16 s (722 k-points) on 4 vCPUs (AMD EPYC), summing to 81 s.", "Our DFT code, r²SCAN single point, 3 runs (16 atoms, 128 k-points, spin-polarised, light settings): 13 to 19 s each on 16 vCPUs (AMD EPYC), summing to 50 s.", "Our DFT code, r²SCAN relaxation (8 atoms, 338 k-points, 5 steps): 9 s on 16 vCPUs (AMD EPYC).", "Our DFT code, r²SCAN single point with band energies (8 atoms, 392 k-points, bands at 180 k-points): 14 s on 16 vCPUs (AMD EPYC).", "Our DFT code, r²SCAN single point with density of states (8 atoms, 121 k-points, 968-point k-mesh for the density of states): 15 s on 4 vCPUs (AMD EPYC).", "Our DFT code, r²SCAN+SOC single point with density of states (8 atoms, 121 k-points, 968-point k-mesh for the density of states): 20 s on 16 vCPUs (AMD EPYC).", "Together these used 32 vCPU-minutes."]}}